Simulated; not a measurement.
{"formula": "Rh2PdB2", "space_group": "Cc", "property": "electric field gradients and quadrupole couplings", "method": {"name": "r²SCAN", "program": "our DFT code", "known_error": "In our tests on 74 crystals, 83 quadrupole couplings of various elements lay typically 10% from the measured ones, and within 25% four times in five, though small ones can be far off."}, "notes": ["The gradients are for atoms at rest. Vzz is the tensor's principal value of largest size. A coupling is the size of eQVzz/h, for the isotope's tabulated quadrupole moment Q (Stone, IAEA, INDC(NDS)-0833, 2021). A site's number counts its element's sites in the structure's order.", "The gradient at Pd is what is left of large parts that cancel. In our repeats of gradients over 0.3 × 10²¹ V/m² that passed our other checks, our DFT code's and VASP's sizes differed by over a quarter at 3 of 36 sites of Pd and 12 of 55 of Pt."], "caution": "Some of these results are doubtful; see the notes after them.", "structure": {"cell": {"a": 9.249, "b": 5.372, "c": 5.484, "beta": 123.58}, "sites": [["Rh", "4a", 0, 0.0734, 0], ["Rh", "4a", 0.1753, 0.3996, 0.5006], ["Pd", "4a", 0.3529, 0.0702, 0.9981], ["B", "4a", 0.1008, 0.2481, 0.7823], ["B", "4a", 0.243, 0.2605, 0.2177]], "relaxed_in": "r²SCAN", "starting_structure": "a calculated one from the Alexandria database"}, "values": {"sites": {"Rh1": {"Vzz_1e21_V_per_m2": -5.71, "asymmetry": 0.8}, "Rh2": {"Vzz_1e21_V_per_m2": -4.34, "asymmetry": 0.9}, "Pd": {"Vzz_1e21_V_per_m2": -4.57, "asymmetry": 0.87, "isotope": "105Pd", "quadrupole_coupling_size_MHz": 72.9, "highest_NQR_line_MHz": 19.7}, "B1": {"Vzz_1e21_V_per_m2": 0.71, "asymmetry": 0.68, "Vzz_axis": "at 36° to its shortest bond (to B)", "isotope": "11B", "quadrupole_coupling_size_MHz": 0.695, "highest_NQR_line_MHz": 0.373}, "B2": {"Vzz_1e21_V_per_m2": -0.43, "asymmetry": 0.93, "Vzz_axis": "at 84° to its shortest bond (to B)", "isotope": "11B", "quadrupole_coupling_size_MHz": 0.425, "highest_NQR_line_MHz": 0.241}}}, "ground_state": {"method": "r²SCAN", "program": "our DFT code", "energy_above_hull_meV_per_atom": 79, "magnetic_order": "none"}, "notes_on_the_results": {"notes": ["By Löwdin's projections, B1's p orbital along the axis of Vzz holds 0.78 electrons, and the two across it 0.85 each on average; B2's p orbital along the axis of Vzz holds 0.86 electrons, and the two across it 0.81 each on average. These counts move charge from anions to cations, so they compare only between sites with like neighbours, and to about 0.03 electron. In our tests an imbalance of under 0.2 electron followed the gradient poorly.", "At Rh1, Rh2 and Pd, a coarser mesh of k-points may change the gradient by up to a quarter, or by 0.04 × 10²¹ V/m² where it is small.", "Where the asymmetry is near 1, Vzz's sign and axis say little."]}, "run_times": {"this_property": ["Our DFT code, r²SCAN single point with electric field gradients, 2 runs (10 atoms): 44 s (12×12×12 k-mesh) and 86 s (15×15×15 k-mesh) on 16 vCPUs (Intel Xeon).", "Our DFT code, r²SCAN single point (10 atoms, 9×9×9 k-mesh): 39 s on 16 vCPUs (Intel Xeon).", "Together these used 45 vCPU-minutes."]}}